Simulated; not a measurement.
{"formula": "YNi2Te3", "space_group": "P2_1/m", "property": "Bader charges", "method": {"name": "r²SCAN, with Bader's analysis of the density", "program": "our DFT code", "known_error": "In our tests on over 100 crystals, our DFT code's and VASP's mean charges of an element differed by 0.01 e in the median, and by about 0.3 e at most, in perchlorates, where our DFT code's match a calculation with all the electrons."}, "notes": ["Sites are numbered by element in the order of the structure's list, and are given only where an element's atoms differ by 0.05 e or more.", "A Bader charge is not an oxidation state: in a salt it's usually smaller, and in an alloy it also counts how the atoms share the space.", "Our own script averages the atoms' charges, and gives any maximum of the density on a bond between two like atoms of a non-metal or metalloid to those atoms.", "Electrons between the atoms, as in an electride, count as an atom's unless the density has a maximum there.", "The values leave out spin–orbit coupling."], "structure": {"cell": {"a": 6.757, "b": 4.034, "c": 11.049, "beta": 97.35}, "sites": [["Y", "2e", 0.1926, 0.25, 0.3335], ["Ni", "2e", 0.4655, 0.25, 0.5679], ["Ni", "2e", 0.9357, 0.25, 0.8973], ["Te", "2e", 0.5794, 0.25, 0.7999], ["Te", "2e", 0.7603, 0.25, 0.4412], ["Te", "2e", 0.8544, 0.25, 0.1121]], "relaxed_in": "r²SCAN", "starting_structure": "a calculated one from the Alexandria database"}, "values": {"mean_charges_e": {"Y": 1.74, "Ni": -0.1, "Te": -0.52}, "charges_of_unlike_sites_e": {"Ni1": -0.16, "Ni2": -0.03, "Te1": -0.62, "Te2": -0.66, "Te3": -0.28}, "mean_basin_volumes_Å3": {"Y": 16.4, "Ni": 14.7, "Te": 34.5}}, "ground_state": {"method": "r²SCAN", "program": "our DFT code", "energy_above_hull_meV_per_atom": 144, "magnetic_order": "none"}, "run_times": {"this_property": ["Our DFT code, r²SCAN single point with Bader charges (12 atoms, 288 k-points): 31 s on 16 vCPUs (Intel Xeon)."]}}